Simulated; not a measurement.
{"material": "CoSn₃ with Ni on 2 of 8 Co sites and Pb on 12 of 24 Sn sites", "family": "alloyed compounds of solder joints and wire bonds", "design": {"compound": "CoSn3", "pad_additive": "Ni", "pad_percent": 30, "solder_additive": "Pb", "solder_percent": 50}, "formula": "Co3NiSn6Pb6", "started_from": "a structure of the plain compound from a list of calculated crystals, which a learned potential may have relaxed", "space_group_of_that_start": "I4_1/acd", "method": "r²SCAN, at 0 K, with the cell and atoms relaxed and without spin–orbit coupling", "check_against_measurements": {"summary": "For plain compounds the change of volume passed its check against diffraction, where differences between two missed by 1.6 percentage points (root mean square, 106 crystals), or 2.1 for those of Fe and Co (19). So did an additive's effect on it in alloys without Fe or Co, missing by 0.8 in 10 series. The heat was compared with calorimetry on 52 crystals, and on 11 additions, whose effects it missed by 3.7 kJ for each mole of atoms, against a bar of 2.5, and the energy above rivals is unchecked.", "properties": {"change of volume": {"bar": "missed, with an error in an additive's effect of 1.01 percentage points in alloys with Fe or Co, the only ones that missed, against a bar of 1 and 1.7 for predicting no change", "least_change_taken_as_resolved": "2.2 percentage points"}, "heat of reaction": {"bar": "missed, with an error in a change of 11 kJ for each mole of atoms, against a bar of 8 and 27 for predicting no change", "least_change_taken_as_resolved": "11.1 kJ/mol of atoms"}}}, "warnings": "The compound is in the lowest of the ordered structures that were tried, which isn't always the one that is known, and it may form only when hot or under pressure. Most measured compounds of Cu, Ni, Fe and Co give out more heat than is calculated, so a positive heat needn't mean that one doesn't form. The rivals are the elements and a list of binary compounds, calculated in the same way, with no solid solutions or ternary compounds. Phonons aren't tested.", "volume_change_on_forming_from_the_solid_elements_percent": -5.6, "heat_of_formation_kJ_per_mole_of_atoms": 4.85, "energy_above_its_rivals_kJ_per_mole_of_atoms": 8.74, "rivals_lowest_mixture_by_shares_of_the_atoms": {"Sn": 0.104, "Pb": 0.375, "CoSn": 0.375, "Ni3Sn4": 0.146}, "largest_move_of_an_atom_on_relaxing_angstrom": 0.41, "largest_strain_of_the_cells_shape_percent": 0.9, "passes_the_test_of_stability": false, "test_of_stability": "On relaxing, no atom moves by over 0.6 Å and the cell's shape strains by at most 12%. The crystal also lies at most 5 kJ for each mole of atoms above its rivals, or, if the compound without additives already lies above its own rivals, at most 5 kJ more than that.", "volume_cubic_angstrom_per_atom": 23.288, "density_g_per_cm3": 9.764, "structure_before_relaxing": {"cell_angstrom": [[4.5825, -17.5337, 0.0], [4.5825, 17.5337, 0.0], [-4.5825, 0.0, 4.5825]], "symbols": ["Co", "Co", "Co", "Ni", "Ni", "Co", "Co", "Co", "Sn", "Sn", "Sn", "Sn", "Sn", "Sn", "Sn", "Sn", "Pb", "Pb", "Pb", "Pb", "Pb", "Pb", "Sn", "Sn", "Pb", "Pb", "Pb", "Pb", "Pb", "Pb", "Sn", "Sn"], "fractional_positions": [[0.03985, 0.96015, 0.0], [0.21015, 0.78985, 0.5], [0.46015, 0.53985, 0.0], [0.78985, 0.21015, 0.5], [0.71015, 0.28985, 0.5], [0.53985, 0.46015, 0.0], [0.28985, 0.71015, 0.5], [0.96015, 0.03985, 0.0], [0.08541, 0.58541, -0.0], [0.41459, 0.91459, 0.0], [0.83541, 0.83541, 0.17083], [0.16459, 0.16459, 0.82917], [0.66459, 0.66459, 0.5], [0.33541, 0.33541, 0.5], [0.91459, 0.41459, 0.32917], [0.58541, 0.08541, 0.67083], [0.15244, 0.48715, 0.63762], [0.51285, 0.84756, 0.36238], [0.73715, 0.90244, 0.50197], [0.09756, 0.26285, 0.49803], [0.98518, 0.65047, 0.63762], [0.34953, 0.01482, 0.36238], [0.26482, 0.09953, 0.50197], [0.90047, 0.73518, 0.49803], [0.59756, 0.76285, 0.86238], [0.23715, 0.40244, 0.13762], [0.01285, 0.34756, 0.99803], [0.65244, 0.98715, 0.00197], [0.76482, 0.59953, 0.86238], [0.40047, 0.23518, 0.13762], [0.48518, 0.15047, 0.99804], [0.84953, 0.51482, 0.00196]]}, "structure_after_relaxing": {"cell_angstrom": [[4.5955, -17.7706, 0.0055], [4.5955, 17.7706, 0.0055], [-4.5901, -0.0, 4.5572]], "symbols": ["Co", "Co", "Co", "Ni", "Ni", "Co", "Co", "Co", "Sn", "Sn", "Sn", "Sn", "Sn", "Sn", "Sn", "Sn", "Pb", "Pb", "Pb", "Pb", "Pb", "Pb", "Sn", "Sn", "Pb", "Pb", "Pb", "Pb", "Pb", "Pb", "Sn", "Sn"], "fractional_positions": [[0.03705, 0.96295, 0.0], [0.21258, 0.78742, 0.5], [0.47158, 0.52842, 0.0], [0.78179, 0.21821, 0.5], [0.70978, 0.29022, 0.5], [0.53789, 0.46211, -0.0], [0.27891, 0.72109, 0.5], [0.97083, 0.02917, -0.0], [0.08506, 0.58862, -0.00919], [0.41138, 0.91494, 0.00919], [0.84295, 0.83886, 0.18207], [0.16114, 0.15705, 0.81793], [0.65861, 0.65526, 0.50051], [0.34474, 0.34139, 0.49949], [0.90475, 0.40901, 0.32204], [0.59099, 0.09525, 0.67796], [0.14642, 0.48611, 0.62188], [0.51389, 0.85358, 0.37812], [0.73572, 0.8942, 0.51073], [0.1058, 0.26428, 0.48927], [0.97639, 0.64772, 0.6216], [0.35228, 0.02361, 0.3784], [0.26518, 0.10834, 0.49968], [0.89166, 0.73482, 0.50032], [0.60534, 0.76547, 0.88369], [0.23453, 0.39466, 0.11631], [0.01196, 0.35355, 0.98808], [0.64645, 0.98804, 0.01192], [0.7755, 0.60387, 0.88017], [0.39613, 0.2245, 0.11983], [0.48804, 0.14534, 1.00015], [0.85466, 0.51196, -0.00015]]}, "additives_sites": "One ordered arrangement, the lowest that the learned potential PET-MAD found on relaxing candidates. It also gave the starting volume.", "moments_from_a_parallel_start_bohr_magnetons": [1.41, 1.45, 1.41, -0.0, 0.0, 1.41, 1.47, 1.43, -0.01, -0.01, -0.02, -0.02, -0.02, -0.02, -0.01, -0.01, -0.02, -0.02, -0.03, -0.03, -0.01, -0.01, -0.02, -0.02, -0.03, -0.03, -0.01, -0.01, -0.03, -0.03, -0.0, -0.0], "run_times": ["search of arrangements with the learned potential PET-MAD (32 atoms): 671 s on 16 vCPUs (Intel Xeon).", "r²SCAN relaxation of the cell (32 atoms): 3,388 s on 16 vCPUs (AMD EPYC).", "r²SCAN relaxation of the cell, 2 runs (32 atoms): 4,966 to 5,003 s each on 60 vCPUs (Intel Xeon)."]}